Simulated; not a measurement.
{"series": "A molecule breaks one of a surface atom's bonds (the etchant: HF; the surface: α-cristobalite SiO₂(101) with 4.9 F per nm²; the site: 1; the bond: to *O (a back bond); the atom's end groups: F; the atom's bonds to the solid: 3)", "what_changes": "the proton's relay", "about": "These values are gathered from the members' own records, and the series may have further members that aren't given here. A pair of members is compared in the methods that have both. The methods disagree on it if two put it in opposite orders, each by more than any stated margin, and it's otherwise too close to tell if one is within that margin. Signs are counted likewise. A percentage is null where the mean size is within the margin. Agreement between methods doesn't show that they're right.", "quantities": [{"quantity": "the barrier from the lowest earlier minimum on the surface to the saddle, in eV", "methods_and_checks": ["Plane-wave PAW DFT on slabs in VASP 6.6.1, with no zero-point terms. A learned potential proposed the structures, r²SCAN+rVV10 converged them, and any other method is a single point on those. Where 17 saddles from the same search were set against experiments, mostly for small molecules on silicon and metals, r²SCAN+rVV10's energy from the gas was off by 0.38 eV on average (70% of their mean size), and too low in 16. Against seven measured activation energies of eliminations from silanes, halodisilanes and germanes in the gas, r²SCAN+rVV10 with zero-point terms was off by 0.18 eV on average (8%), and missed our mark on the changes between like reactions (0.28 eV off, or about 100% of their mean size). On those molecules ωB97M-V (7%) and CCSD(T) (5%) met our marks. The highest step of one atom's removal didn't predict the measured activation energies of eight whole etches of Si and SiO₂, and missed our mark. Three of those, all by halogens or their atoms, had a stage for which no path to a stable product was found, and the other five were off by 0.8 eV on average (about 80%). These checks, and any counts of repeated searches, are from calculations in our DFT code, another code. The quickest 26 of 28 steps that were searched afresh in both codes had the same sort of outcome, though in one a search found only a part of the path. Their r²SCAN+rVV10 barriers and other energies differed by a mean 0.018 eV (under 2%), and by at most 0.05 eV but for two reaction energies (0.13 and 0.28 eV), whose searches probably found different products. The other 2 weren't compared. RPBE has no dispersion term, so can put a state that dispersion binds, as it does a large adsorbed molecule, far too high. The methods' agreement is therefore also counted without it. A value “on a cluster” is a hybrid's on the slab, corrected to the named method on a cluster that is cut from it, and so isn't independent of that hybrid's."], "members": [{"member": "HF", "r²SCAN+rVV10": 0.95, "CCSD(T) on a cluster": 1.21, "HSE06-D3(BJ)": 1.05, "rev-vdW-DF2": 0.88, "RPBE": 1.14, "ωB97M-V on a cluster": 1.07}, {"member": "H₂O", "r²SCAN+rVV10": 0.75, "CCSD(T) on a cluster": 0.91, "HSE06-D3(BJ)": 0.84, "rev-vdW-DF2": 0.71, "RPBE": 0.99, "ωB97M-V on a cluster": 0.81}, {"member": "NH₃", "note": "Only a later part of the step has a saddle."}, {"member": "none", "r²SCAN+rVV10": 1.17, "CCSD(T) on a cluster": 1.35, "HSE06-D3(BJ)": 1.21, "rev-vdW-DF2": 1.09, "RPBE": 1.19, "ωB97M-V on a cluster": 1.24}], "agreement": {"margin": 0.03, "all methods but CCSD(T) on a cluster and RPBE and ωB97M-V on a cluster": {"on_each_member's_sign": {"agree": 3, "disagree": 0}, "on_each_pair's_order": {"agree": 3, "disagree": 0}}, "all methods": {"on_each_member's_sign": {"agree": 3, "disagree": 0}, "on_each_pair's_order": {"agree": 3, "disagree": 0}}, "HSE06-D3(BJ) against r²SCAN+rVV10": {"on_each_member's_sign": {"agree": 3, "disagree": 0}, "on_each_pair's_order": {"agree": 3, "disagree": 0}, "mean_difference": 0.0767, "mean_absolute_difference_as_percent_of_the_mean_size": 8.0, "mean_absolute_difference_in_changes_between_members_as_percent_of_their_mean_size": 14.3}, "rev-vdW-DF2 against r²SCAN+rVV10": {"on_each_member's_sign": {"agree": 3, "disagree": 0}, "on_each_pair's_order": {"agree": 3, "disagree": 0}, "mean_difference": -0.0633, "mean_absolute_difference_as_percent_of_the_mean_size": 6.6, "mean_absolute_difference_in_changes_between_members_as_percent_of_their_mean_size": 9.5}, "CCSD(T) on a cluster against r²SCAN+rVV10": {"on_each_member's_sign": {"agree": 3, "disagree": 0}, "on_each_pair's_order": {"agree": 3, "disagree": 0}, "mean_difference": 0.2, "mean_absolute_difference_as_percent_of_the_mean_size": 20.9, "mean_absolute_difference_in_changes_between_members_as_percent_of_their_mean_size": 23.8}, "RPBE against r²SCAN+rVV10": {"on_each_member's_sign": {"agree": 3, "disagree": 0}, "on_each_pair's_order": {"agree": 3, "disagree": 0}, "mean_difference": 0.15, "mean_absolute_difference_as_percent_of_the_mean_size": 15.7, "mean_absolute_difference_in_changes_between_members_as_percent_of_their_mean_size": 52.4}, "ωB97M-V on a cluster against r²SCAN+rVV10": {"on_each_member's_sign": {"agree": 3, "disagree": 0}, "on_each_pair's_order": {"agree": 3, "disagree": 0}, "mean_difference": 0.0833, "mean_absolute_difference_as_percent_of_the_mean_size": 8.7, "mean_absolute_difference_in_changes_between_members_as_percent_of_their_mean_size": 14.3}}}, {"quantity": "the largest rise on the whole way from the reactants to the products, any desorption included, in eV", "methods_and_checks": ["Plane-wave PAW DFT on slabs in VASP 6.6.1, with no zero-point terms. A learned potential proposed the structures, r²SCAN+rVV10 converged them, and any other method is a single point on those. Where 17 saddles from the same search were set against experiments, mostly for small molecules on silicon and metals, r²SCAN+rVV10's energy from the gas was off by 0.38 eV on average (70% of their mean size), and too low in 16. Against seven measured activation energies of eliminations from silanes, halodisilanes and germanes in the gas, r²SCAN+rVV10 with zero-point terms was off by 0.18 eV on average (8%), and missed our mark on the changes between like reactions (0.28 eV off, or about 100% of their mean size). On those molecules ωB97M-V (7%) and CCSD(T) (5%) met our marks. The highest step of one atom's removal didn't predict the measured activation energies of eight whole etches of Si and SiO₂, and missed our mark. Three of those, all by halogens or their atoms, had a stage for which no path to a stable product was found, and the other five were off by 0.8 eV on average (about 80%). These checks, and any counts of repeated searches, are from calculations in our DFT code, another code. The quickest 26 of 28 steps that were searched afresh in both codes had the same sort of outcome, though in one a search found only a part of the path. Their r²SCAN+rVV10 barriers and other energies differed by a mean 0.018 eV (under 2%), and by at most 0.05 eV but for two reaction energies (0.13 and 0.28 eV), whose searches probably found different products. The other 2 weren't compared. RPBE has no dispersion term, so can put a state that dispersion binds, as it does a large adsorbed molecule, far too high. The methods' agreement is therefore also counted without it. A value “on a cluster” is a hybrid's on the slab, corrected to the named method on a cluster that is cut from it, and so isn't independent of that hybrid's."], "members": [{"member": "HF", "r²SCAN+rVV10": 0.95, "CCSD(T) on a cluster": 1.21, "HSE06-D3(BJ)": 1.05, "rev-vdW-DF2": 0.88, "RPBE": 1.14, "ωB97M-V on a cluster": 1.07}, {"member": "H₂O", "note": "It includes the relay's own desorption. In r²SCAN+rVV10 its surface after the step lies 0.43 eV above the lowest product found, so a better way to the gas may need up to that much less.", "r²SCAN+rVV10": 1.0, "CCSD(T) on a cluster": 0.94, "HSE06-D3(BJ)": 1.02, "rev-vdW-DF2": 1.04, "RPBE": 0.99, "ωB97M-V on a cluster": 0.93}, {"member": "NH₃", "note": "Only a later part of the step has a saddle."}, {"member": "none", "r²SCAN+rVV10": 1.17, "CCSD(T) on a cluster": 1.35, "HSE06-D3(BJ)": 1.21, "rev-vdW-DF2": 1.09, "RPBE": 1.28, "ωB97M-V on a cluster": 1.24}], "agreement": {"margin": 0.03, "all methods but CCSD(T) on a cluster and RPBE and ωB97M-V on a cluster": {"on_each_member's_sign": {"agree": 3, "disagree": 0}, "on_each_pair's_order": {"agree": 2, "disagree": 0, "too_close_to_tell": 1}}, "all methods": {"on_each_member's_sign": {"agree": 3, "disagree": 0}, "on_each_pair's_order": {"agree": 2, "disagree": 1}}, "HSE06-D3(BJ) against r²SCAN+rVV10": {"on_each_member's_sign": {"agree": 3, "disagree": 0}, "on_each_pair's_order": {"agree": 2, "disagree": 0, "too_close_to_tell": 1}, "mean_difference": 0.0533, "mean_absolute_difference_as_percent_of_the_mean_size": 5.1, "mean_absolute_difference_in_changes_between_members_as_percent_of_their_mean_size": 36.4}, "rev-vdW-DF2 against r²SCAN+rVV10": {"on_each_member's_sign": {"agree": 3, "disagree": 0}, "on_each_pair's_order": {"agree": 3, "disagree": 0}, "mean_difference": -0.0367, "mean_absolute_difference_as_percent_of_the_mean_size": 6.1, "mean_absolute_difference_in_changes_between_members_as_percent_of_their_mean_size": 54.5}, "CCSD(T) on a cluster against r²SCAN+rVV10": {"on_each_member's_sign": {"agree": 3, "disagree": 0}, "on_each_pair's_order": {"agree": 2, "disagree": 1}, "mean_difference": 0.127, "mean_absolute_difference_as_percent_of_the_mean_size": 16.0, "mean_absolute_difference_in_changes_between_members_as_percent_of_their_mean_size": 145.5}, "RPBE against r²SCAN+rVV10": {"on_each_member's_sign": {"agree": 3, "disagree": 0}, "on_each_pair's_order": {"agree": 2, "disagree": 1}, "mean_difference": 0.0967, "mean_absolute_difference_as_percent_of_the_mean_size": 9.9, "mean_absolute_difference_in_changes_between_members_as_percent_of_their_mean_size": 90.9}, "ωB97M-V on a cluster against r²SCAN+rVV10": {"on_each_member's_sign": {"agree": 3, "disagree": 0}, "on_each_pair's_order": {"agree": 2, "disagree": 1}, "mean_difference": 0.04, "mean_absolute_difference_as_percent_of_the_mean_size": 8.3, "mean_absolute_difference_in_changes_between_members_as_percent_of_their_mean_size": 86.4}}}, {"quantity": "the saddle's energy from the gas, in eV", "methods_and_checks": ["Plane-wave PAW DFT on slabs in VASP 6.6.1, with no zero-point terms. A learned potential proposed the structures, r²SCAN+rVV10 converged them, and any other method is a single point on those. Where 17 saddles from the same search were set against experiments, mostly for small molecules on silicon and metals, r²SCAN+rVV10's energy from the gas was off by 0.38 eV on average (70% of their mean size), and too low in 16. Against seven measured activation energies of eliminations from silanes, halodisilanes and germanes in the gas, r²SCAN+rVV10 with zero-point terms was off by 0.18 eV on average (8%), and missed our mark on the changes between like reactions (0.28 eV off, or about 100% of their mean size). On those molecules ωB97M-V (7%) and CCSD(T) (5%) met our marks. The highest step of one atom's removal didn't predict the measured activation energies of eight whole etches of Si and SiO₂, and missed our mark. Three of those, all by halogens or their atoms, had a stage for which no path to a stable product was found, and the other five were off by 0.8 eV on average (about 80%). These checks, and any counts of repeated searches, are from calculations in our DFT code, another code. The quickest 26 of 28 steps that were searched afresh in both codes had the same sort of outcome, though in one a search found only a part of the path. Their r²SCAN+rVV10 barriers and other energies differed by a mean 0.018 eV (under 2%), and by at most 0.05 eV but for two reaction energies (0.13 and 0.28 eV), whose searches probably found different products. The other 2 weren't compared. RPBE has no dispersion term, so can put a state that dispersion binds, as it does a large adsorbed molecule, far too high. The methods' agreement is therefore also counted without it. A value “on a cluster” is a hybrid's on the slab, corrected to the named method on a cluster that is cut from it, and so isn't independent of that hybrid's."], "members": [{"member": "HF", "r²SCAN+rVV10": 0.2, "CCSD(T) on a cluster": 0.67, "HSE06-D3(BJ)": 0.46, "rev-vdW-DF2": 0.26, "RPBE": 0.96, "ωB97M-V on a cluster": 0.49}, {"member": "H₂O", "r²SCAN+rVV10": -0.23, "CCSD(T) on a cluster": 0.18, "HSE06-D3(BJ)": 0.01, "rev-vdW-DF2": -0.12, "RPBE": 0.69, "ωB97M-V on a cluster": 0.02}, {"member": "NH₃", "note": "Only a later part of the step has a saddle."}, {"member": "none", "r²SCAN+rVV10": 0.9, "CCSD(T) on a cluster": 1.19, "HSE06-D3(BJ)": 1.05, "rev-vdW-DF2": 0.9, "RPBE": 1.28, "ωB97M-V on a cluster": 1.06}], "agreement": {"margin": 0.03, "all methods but CCSD(T) on a cluster and RPBE and ωB97M-V on a cluster": {"on_each_member's_sign": {"agree": 2, "disagree": 0, "too_close_to_tell": 1}, "on_each_pair's_order": {"agree": 3, "disagree": 0}}, "all methods": {"on_each_member's_sign": {"agree": 2, "disagree": 1}, "on_each_pair's_order": {"agree": 3, "disagree": 0}}, "HSE06-D3(BJ) against r²SCAN+rVV10": {"on_each_member's_sign": {"agree": 2, "disagree": 0, "too_close_to_tell": 1}, "on_each_pair's_order": {"agree": 3, "disagree": 0}, "mean_difference": 0.217, "mean_absolute_difference_as_percent_of_the_mean_size": 48.9, "mean_absolute_difference_in_changes_between_members_as_percent_of_their_mean_size": 9.7}, "rev-vdW-DF2 against r²SCAN+rVV10": {"on_each_member's_sign": {"agree": 3, "disagree": 0}, "on_each_pair's_order": {"agree": 3, "disagree": 0}, "mean_difference": 0.0567, "mean_absolute_difference_as_percent_of_the_mean_size": 12.8, "mean_absolute_difference_in_changes_between_members_as_percent_of_their_mean_size": 9.7}, "CCSD(T) on a cluster against r²SCAN+rVV10": {"on_each_member's_sign": {"agree": 2, "disagree": 1}, "on_each_pair's_order": {"agree": 3, "disagree": 0}, "mean_difference": 0.39, "mean_absolute_difference_as_percent_of_the_mean_size": 88.0, "mean_absolute_difference_in_changes_between_members_as_percent_of_their_mean_size": 15.9}, "RPBE against r²SCAN+rVV10": {"on_each_member's_sign": {"agree": 2, "disagree": 1}, "on_each_pair's_order": {"agree": 3, "disagree": 0}, "mean_difference": 0.687, "mean_absolute_difference_as_percent_of_the_mean_size": 154.9, "mean_absolute_difference_in_changes_between_members_as_percent_of_their_mean_size": 47.8}, "ωB97M-V on a cluster against r²SCAN+rVV10": {"on_each_member's_sign": {"agree": 2, "disagree": 0, "too_close_to_tell": 1}, "on_each_pair's_order": {"agree": 3, "disagree": 0}, "mean_difference": 0.233, "mean_absolute_difference_as_percent_of_the_mean_size": 52.6, "mean_absolute_difference_in_changes_between_members_as_percent_of_their_mean_size": 11.5}}}, {"quantity": "the adsorption energy, in eV", "methods_and_checks": ["Plane-wave PAW DFT on slabs in VASP 6.6.1, with no zero-point terms. A learned potential proposed the structures, r²SCAN+rVV10 converged them, and any other method is a single point on those. Where 17 saddles from the same search were set against experiments, mostly for small molecules on silicon and metals, r²SCAN+rVV10's energy from the gas was off by 0.38 eV on average (70% of their mean size), and too low in 16. Against seven measured activation energies of eliminations from silanes, halodisilanes and germanes in the gas, r²SCAN+rVV10 with zero-point terms was off by 0.18 eV on average (8%), and missed our mark on the changes between like reactions (0.28 eV off, or about 100% of their mean size). On those molecules ωB97M-V (7%) and CCSD(T) (5%) met our marks. The highest step of one atom's removal didn't predict the measured activation energies of eight whole etches of Si and SiO₂, and missed our mark. Three of those, all by halogens or their atoms, had a stage for which no path to a stable product was found, and the other five were off by 0.8 eV on average (about 80%). These checks, and any counts of repeated searches, are from calculations in our DFT code, another code. The quickest 26 of 28 steps that were searched afresh in both codes had the same sort of outcome, though in one a search found only a part of the path. Their r²SCAN+rVV10 barriers and other energies differed by a mean 0.018 eV (under 2%), and by at most 0.05 eV but for two reaction energies (0.13 and 0.28 eV), whose searches probably found different products. The other 2 weren't compared. RPBE has no dispersion term, so can put a state that dispersion binds, as it does a large adsorbed molecule, far too high. The methods' agreement is therefore also counted without it. A value “on a cluster” is a hybrid's on the slab, corrected to the named method on a cluster that is cut from it, and so isn't independent of that hybrid's."], "members": [{"member": "HF", "r²SCAN+rVV10": -0.74, "CCSD(T) on a cluster": -0.54, "HSE06-D3(BJ)": -0.6, "rev-vdW-DF2": -0.61, "RPBE": -0.18, "ωB97M-V on a cluster": -0.58}, {"member": "H₂O", "r²SCAN+rVV10": -0.98, "CCSD(T) on a cluster": -0.74, "HSE06-D3(BJ)": -0.82, "rev-vdW-DF2": -0.84, "RPBE": -0.31, "ωB97M-V on a cluster": -0.79}, {"member": "NH₃", "note": "Its own record lists a doubt. Its path starts with one bond already parted, for which no saddle was located.", "r²SCAN+rVV10": -1.16, "CCSD(T) on a cluster": -0.9, "HSE06-D3(BJ)": -1.01, "rev-vdW-DF2": -1.05, "RPBE": -0.5, "ωB97M-V on a cluster": -0.96}, {"member": "none", "r²SCAN+rVV10": -0.27, "CCSD(T) on a cluster": -0.16, "HSE06-D3(BJ)": -0.16, "rev-vdW-DF2": -0.19, "RPBE": 0.09, "ωB97M-V on a cluster": -0.18}], "agreement": {"margin": 0.03, "all methods but CCSD(T) on a cluster and RPBE and ωB97M-V on a cluster": {"on_each_member's_sign": {"agree": 4, "disagree": 0}, "on_each_pair's_order": {"agree": 6, "disagree": 0}}, "all methods": {"on_each_member's_sign": {"agree": 3, "disagree": 1}, "on_each_pair's_order": {"agree": 6, "disagree": 0}}, "HSE06-D3(BJ) against r²SCAN+rVV10": {"on_each_member's_sign": {"agree": 4, "disagree": 0}, "on_each_pair's_order": {"agree": 6, "disagree": 0}, "mean_difference": 0.14, "mean_absolute_difference_as_percent_of_the_mean_size": 17.8, "mean_absolute_difference_in_changes_between_members_as_percent_of_their_mean_size": 5.5}, "rev-vdW-DF2 against r²SCAN+rVV10": {"on_each_member's_sign": {"agree": 4, "disagree": 0}, "on_each_pair's_order": {"agree": 6, "disagree": 0}, "mean_difference": 0.115, "mean_absolute_difference_as_percent_of_the_mean_size": 14.6, "mean_absolute_difference_in_changes_between_members_as_percent_of_their_mean_size": 6.9}, "CCSD(T) on a cluster against r²SCAN+rVV10": {"on_each_member's_sign": {"agree": 4, "disagree": 0}, "on_each_pair's_order": {"agree": 6, "disagree": 0}, "mean_difference": 0.202, "mean_absolute_difference_as_percent_of_the_mean_size": 25.7, "mean_absolute_difference_in_changes_between_members_as_percent_of_their_mean_size": 16.8}, "RPBE against r²SCAN+rVV10": {"on_each_member's_sign": {"agree": 3, "disagree": 1}, "on_each_pair's_order": {"agree": 6, "disagree": 0}, "mean_difference": 0.562, "mean_absolute_difference_as_percent_of_the_mean_size": 71.4, "mean_absolute_difference_in_changes_between_members_as_percent_of_their_mean_size": 35.4}, "ωB97M-V on a cluster against r²SCAN+rVV10": {"on_each_member's_sign": {"agree": 4, "disagree": 0}, "on_each_pair's_order": {"agree": 6, "disagree": 0}, "mean_difference": 0.16, "mean_absolute_difference_as_percent_of_the_mean_size": 20.3, "mean_absolute_difference_in_changes_between_members_as_percent_of_their_mean_size": 12.4}}}, {"quantity": "the reaction energy, in eV", "methods_and_checks": ["Plane-wave PAW DFT on slabs in VASP 6.6.1, with no zero-point terms. A learned potential proposed the structures, r²SCAN+rVV10 converged them, and any other method is a single point on those. Where 17 saddles from the same search were set against experiments, mostly for small molecules on silicon and metals, r²SCAN+rVV10's energy from the gas was off by 0.38 eV on average (70% of their mean size), and too low in 16. Against seven measured activation energies of eliminations from silanes, halodisilanes and germanes in the gas, r²SCAN+rVV10 with zero-point terms was off by 0.18 eV on average (8%), and missed our mark on the changes between like reactions (0.28 eV off, or about 100% of their mean size). On those molecules ωB97M-V (7%) and CCSD(T) (5%) met our marks. The highest step of one atom's removal didn't predict the measured activation energies of eight whole etches of Si and SiO₂, and missed our mark. Three of those, all by halogens or their atoms, had a stage for which no path to a stable product was found, and the other five were off by 0.8 eV on average (about 80%). These checks, and any counts of repeated searches, are from calculations in our DFT code, another code. The quickest 26 of 28 steps that were searched afresh in both codes had the same sort of outcome, though in one a search found only a part of the path. Their r²SCAN+rVV10 barriers and other energies differed by a mean 0.018 eV (under 2%), and by at most 0.05 eV but for two reaction energies (0.13 and 0.28 eV), whose searches probably found different products. The other 2 weren't compared. RPBE has no dispersion term, so can put a state that dispersion binds, as it does a large adsorbed molecule, far too high. The methods' agreement is therefore also counted without it. A value “on a cluster” is a hybrid's on the slab, corrected to the named method on a cluster that is cut from it, and so isn't independent of that hybrid's. A relay comes back unchanged, so it can't change this energy. Any differences here only show which forms of the surface and the product each case's search found."], "members": [{"member": "HF", "note": "It's to the lowest product found, which is at another bond or site than the path. The path's own is +0.03 eV in r²SCAN+rVV10.", "r²SCAN+rVV10": -0.4, "HSE06-D3(BJ)": -0.25, "rev-vdW-DF2": -0.3, "RPBE": -0.03}, {"member": "H₂O", "note": "It's to the lowest product found, which is at another bond or site than the path. The path's own is +0.03 eV in r²SCAN+rVV10.", "r²SCAN+rVV10": -0.4, "HSE06-D3(BJ)": -0.25, "rev-vdW-DF2": -0.3, "RPBE": -0.03}, {"member": "NH₃", "note": "Its own record lists a doubt.", "r²SCAN+rVV10": -0.41, "CCSD(T) on a cluster": -0.25, "HSE06-D3(BJ)": -0.26, "rev-vdW-DF2": -0.3, "RPBE": -0.03, "ωB97M-V on a cluster": -0.3}, {"member": "none", "note": "It's to the lowest product found, which is at another bond or site than the path. The path's own is +0.03 eV in r²SCAN+rVV10.", "r²SCAN+rVV10": -0.4, "HSE06-D3(BJ)": -0.25, "rev-vdW-DF2": -0.3, "RPBE": -0.03}], "agreement": {"margin": 0.03, "all methods but RPBE and CCSD(T) on a cluster and ωB97M-V on a cluster": {"on_each_member's_sign": {"agree": 4, "disagree": 0}, "on_each_pair's_order": {"agree": 0, "disagree": 0, "too_close_to_tell": 6}}, "all methods": {"on_each_member's_sign": {"agree": 0, "disagree": 0, "too_close_to_tell": 4}, "on_each_pair's_order": {"agree": 0, "disagree": 0, "too_close_to_tell": 6}}, "HSE06-D3(BJ) against r²SCAN+rVV10": {"on_each_member's_sign": {"agree": 4, "disagree": 0}, "on_each_pair's_order": {"agree": 0, "disagree": 0, "too_close_to_tell": 6}, "mean_difference": 0.15, "mean_absolute_difference_as_percent_of_the_mean_size": 37.3, "mean_absolute_difference_in_changes_between_members_as_percent_of_their_mean_size": null}, "rev-vdW-DF2 against r²SCAN+rVV10": {"on_each_member's_sign": {"agree": 4, "disagree": 0}, "on_each_pair's_order": {"agree": 0, "disagree": 0, "too_close_to_tell": 6}, "mean_difference": 0.103, "mean_absolute_difference_as_percent_of_the_mean_size": 25.5, "mean_absolute_difference_in_changes_between_members_as_percent_of_their_mean_size": null}, "RPBE against r²SCAN+rVV10": {"on_each_member's_sign": {"agree": 0, "disagree": 0, "too_close_to_tell": 4}, "on_each_pair's_order": {"agree": 0, "disagree": 0, "too_close_to_tell": 6}, "mean_difference": 0.372, "mean_absolute_difference_as_percent_of_the_mean_size": 92.5, "mean_absolute_difference_in_changes_between_members_as_percent_of_their_mean_size": null}}}]}